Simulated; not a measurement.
{"formula": "Pd3Au2Sn8", "space_group": "Cmmm", "property": "optical response and colour of a metal", "method": {"name": "r²SCAN", "program": "dft", "known_error": "In our tests on 21 metals, its reflectance near 633 nm missed the measured one by 4 percentage points in the median, but by 19 to 28 in copper, TiN and AuAl₂, and in an earlier test by 38 in VN."}, "notes": ["The spectrum is that of independent particles, without local fields or spin–orbit coupling. The free electrons' damping isn't calculated, but taken as 0.1 eV. The transitions between bands are smeared by 0.1 eV, and their lifetimes, which would smooth peaks and dips, are left out.", "A reflectance is a flat surface's at normal incidence, and the colour is that of its mirror reflection in daylight. They and ε are means over polarisations. The film is free-standing and has that mean ε, and the sunlight is AM1.5G. The sphere is far smaller than the wavelength, and a value for a range is a mean over photon energy.", "The lowest plasmon is taken as the first energy at which ε₁ rises through zero with an ε₂ under 2, or under 5 if that zero is sharp. The strongest peak of energy loss can lie far higher. Over 8 eV ε₁ often grazes zero, so the plasmon can be many eV wide, and another zero could have counted. Its energy hasn't been tested against measurement.", "The remaining notes are on the crystal's structure and ground state.", "r²SCAN puts grey tin, the reference for Sn, about 0.1 eV per atom too far below white tin, the metal (against the real difference in Mehl et al., arXiv:2010.07168). So a metal's formation energy can be about 0.1 eV too high for each Sn atom, as our fit to measured intermetallics also finds, with a wide scatter. That changes its energy above the hull only where elemental Sn is a competing phase."], "structure": {"cell": {"a": 9.39, "b": 13.767, "c": 4.593}, "sites": [["Pd", "2a", 0, 0, 0], ["Pd", "4h", 0.2489, 0, 0.5], ["Au", "4i", 0, 0.2562, 0], ["Sn", "4j", 0, 0.1249, 0.5], ["Sn", "4j", 0, 0.3849, 0.5], ["Sn", "8p", 0.249, 0.123, 0]], "relaxed_in": "r²SCAN", "starting_structure": "a calculated one from the Alexandria database"}, "values": {"unscreened_plasma_energy_of_free_electrons_eV": 5.62, "least_unscreened_plasma_energy_over_polarisations_eV": 5.52, "polarisation_of_plasmon_and_onset": "none, as they are those of the mean ε", "lowest_plasmon_eV": 12.69, "interband_onset_eV": null, "reflectance_percent": {"450 nm": 57, "550 nm": 69, "633 nm": 75, "650 nm": 76}, "permittivity_at_633_nm": {"ε1": -17, "ε2": 15}, "interband_ε2": {"0.5 eV": 147, "0.75 eV": 79, "1 eV": 57, "1.25 eV": 38, "1.5 eV": 24, "2 eV": 14, "3 eV": 13, "5 eV": 5.2}, "plasmonic_quality_−ε1/ε2_at_633_nm": 1.1, "colour_CIELAB": {"L*": 86, "a*": 1, "b*": 9, "C*": 9}, "sunlight_absorbed_by_an_opaque_piece_percent": 25, "daylight_through_a_10_nm_film_percent": 28, "width_of_hyperbolic_range_eV": 0.0, "absorption_of_a_small_sphere_in_water_um2_per_um3": {"400 to 700 nm": 17, "700 to 1350 nm": 2.3}, "mean_interband_ε2_from_800_to_2500_nm": 63}, "ground_state": {"method": "r²SCAN", "program": "dft", "energy_above_hull_meV_per_atom": 132, "magnetic_order": "none"}, "notes_on_the_results": {"notes": ["The free electrons' plasma energy is 5.62 eV (5.5 along a, 5.7 along b and 5.6 along c). With the transitions between bands, the lowest plasmon lies at 12.69 eV, where the mean ε₁ rises through zero and ε₂, with the free electrons' part, is 0.92.", "The mean ε₂ of the transitions between bands is already over 1 at 0.3 eV, the lowest energy that is looked at, so no onset is given. A clear window, in which it stays under 1 just above the plasmon, is looked for only where the plasmon lies under 5 eV.", "At 633 nm, depending on the polarisation, it reflects 78% along a, 75% along b and 72% along c, a contrast of 6 points.", "The absorption of a small sphere of it in water has no strong, clear peak between 0.5 and 5 eV, but rises to 101 μm² per μm³ by 5 eV. The sphere's plasmon needs ε₁ near −3.5 and a small ε₂.", "The remaining notes are on the crystal's structure and ground state.", "The crystal's relaxation began in space group P2/m with 13 atoms in the primitive cell, and ended within 0.03 Å of the higher symmetry of space group Cmmm."]}, "run_times": {"this_property": ["r²SCAN single point with independent-particle optics (13 atoms, 224 k-points, 112-point k-mesh for the optics, 203 bands, k·p interpolation between the k-points): 79 s on 16 vCPUs (Intel Xeon)."]}}